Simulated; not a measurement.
{"material": "amorphous Zr₅₇Ti₂₆Hf₁₂Nb₅ oxide", "family": "amorphous high-κ oxides", "design": {"base": "Zr", "second": "Nb", "second_percent": 5, "third": "Hf", "third_percent": 12, "fourth": "Ti", "fourth_percent": 26, "nitrogen": 0}, "nominal_atomic_percent": {"Hf": 3.97, "Nb": 1.65, "O": 66.94, "Ti": 8.6, "Zr": 18.84}, "method": "One cell of this glass, which learned potentials quenched from the melt and DFT then relaxed. One cell's values scatter about the glass's. Springs kept the hot anions from pairing. So fast a quench leaves more disorder than a real glass has, and the composition may really crystallise or unmix. VASP then calculated the cells in r²SCAN+rVV10 at one k-point, without spin. A cell counts as relaxed if no force is over 0.15 eV/Å. A learned potential proposes how the ions follow a strain or a field, and directions in which it slides are pinned. That can leave one cell's modulus a fifth too high. The moduli are Voigt's averages, an upper bound. Neighbours are counted within 1.32 times the cation's usual distance to its three nearest anions, and their means are over the cations. The mean bond length averages each kind of bond's median. The formation energy is from the elements' crystals and molecules, whose runs had their own cutoff and k-meshes, with no correction. The electrons' responses are plain r²SCAN's. The spectrum is of independent electrons on a finer mesh, with the empty bands raised by HSE06's shift. Tauc's line is fitted where α is 30,000 to 200,000 per cm, and no gap is given where it ends well below the cells' lowest transitions. The index is at 633 nm, from ε∞ in a finite field, with that spectrum's dispersion.", "check_against_measurements": {"summary": "Against measurements on dense films and bulk glasses of oxides and oxynitrides, this method's mean error, and its root-mean-square error in a change, were: density 1% low and 5% (45 cases); Young's modulus 18% low and 21% (29 cases); index 1% high and 3% (34 cases); dielectric constant κ 3% low and 37% (76 cases); Tauc gap 13% low and 23% (31 cases, and 1 with no value). Over amorphous materials of all sorts, they were 1% high and 2% for 50 bond lengths, and 1% high and 13% for 53 coordination numbers. No formation energy or thermal conductivity was compared.", "properties": {"density": {"bar": "met", "least_change_taken_as_resolved": "12%"}, "Young's modulus": {"bar": "missed, with an error in a change of 21% (23% among films), against a bar of 11% and 64% for predicting no change", "least_change_taken_as_resolved": "26%"}, "refractive index": {"bar": "missed, with an error in a change of 4.1% among films, against a bar of 3.5% and 19% for predicting no change", "least_change_taken_as_resolved": "7%"}, "dielectric constant κ": {"bar": "missed, with an error in a change of 37% (45% among films), against a bar of 15% and 90% for predicting no change", "least_change_taken_as_resolved": "57%"}, "Tauc gap": {"bar": "missed, with an error in a change of 23%, against a bar of 9% and 39% for predicting no change", "least_change_taken_as_resolved": "26%"}, "mean bond length": {"bar": "missed, with an error in a change of 2.7% among films, against a bar of 2% and 22% for predicting no change", "least_change_taken_as_resolved": "4%"}, "mean coordination number": {"bar": "missed, with an error in a change of 13% (15% among films), against a bar of 10% and 69% for predicting no change", "least_change_taken_as_resolved": "17%"}}}, "known_limit": "In the comparison with measurements, five of nine films with much La or Zr had a calculated κ of 1.6 to 1.8 times the measured one, though two of LaLuO₃ had a third too little. So a rise in κ that comes from adding either may not be real.", "atoms_in_the_cell": {"Hf": 4, "Nb": 2, "O": 69, "Ti": 9, "Zr": 19}, "density_g_per_cm3": 5.807, "youngs_modulus_gpa": 156.386, "mean_coordination": 6.5, "mean_bond_length_angstrom": 2.09, "formation_energy_ev_per_atom": -3.543, "static_dielectric_constant": 26.605, "refractive_index": 2.297, "tauc_gap_ev": 4.269, "bulk_modulus_gpa": 138.981, "shear_modulus_gpa": 59.577, "electronic_dielectric_constant": 5.05, "hse06_gap_between_levels_at_gamma_ev": 4.175, "failures": [], "structure_from_the_learned_potential": {"cubic_cell_side_angstrom": 10.617, "positions_angstrom": {"Hf": [[4.19, 1.683, 7.132], [1.276, 1.703, 5.074], [1.452, 3.759, 2.516], [4.056, 10.265, 4.154]], "Nb": [[10.198, 9.06, 0.479], [6.659, 1.97, 9.221]], "O": [[1.916, 3.642, 4.869], [8.897, 0.018, 0.864], [2.439, 1.294, 8.485], [5.31, 9.411, 2.694], [3.841, 8.443, 9.756], [8.496, 5.29, 0.691], [9.119, 1.705, 7.931], [10.402, 2.714, 1.339], [5.089, 5.42, 6.57], [2.494, 8.446, 7.394], [1.729, 1.779, 3.091], [7.639, 0.933, 2.947], [2.663, 9.78, 2.523], [7.938, 9.197, 3.613], [6.936, 9.298, 7.185], [1.051, 4.948, 0.832], [8.578, 8.167, 1.119], [3.324, 7.036, 1.409], [2.42, 8.531, 4.711], [7.78, 3.052, 5.469], [8.207, 2.823, 10.209], [0.799, 2.887, 9.57], [10.331, 6.497, 9.802], [0.687, 7.705, 1.705], [8.372, 0.048, 5.717], [7.885, 3.324, 2.819], [9.796, 4.563, 5.83], [3.52, 5.065, 10.465], [6.058, 8.778, 0.329], [0.526, 10.349, 4.93], [5.217, 7.473, 7.87], [9.469, 8.966, 9.281], [10.501, 7.86, 4.447], [0.497, 10.318, 7.655], [4.561, 6.559, 4.351], [9.362, 8.472, 6.819], [3.037, 0.762, 5.624], [0.681, 2.525, 6.853], [5.438, 3.464, 1.304], [8.134, 6.094, 7.225], [3.184, 3.474, 7.415], [4.398, 10.404, 8.147], [2.523, 5.882, 5.954], [0.143, 10.043, 2.332], [7.132, 3.799, 8.184], [10.545, 4.687, 3.323], [7.079, 7.478, 5.181], [4.794, 2.43, 9.487], [5.706, 4.443, 3.786], [5.962, 5.72, 10.278], [0.172, 6.661, 6.967], [4.914, 8.97, 5.454], [1.338, 8.504, 10.144], [6.187, 1.617, 7.462], [3.232, 4.62, 2.84], [4.58, 1.4, 2.861], [6.347, 1.081, 0.628], [9.822, 4.366, 8.288], [6.259, 6.607, 2.108], [8.15, 5.553, 4.083], [2.755, 2.536, 0.827], [0.676, 0.229, 10.301], [1.791, 5.248, 8.758], [7.266, 0.095, 9.184], [5.883, 0.432, 4.859], [4.784, 2.754, 5.426], [3.45, 0.097, 0.317], [9.966, 2.03, 4.224], [7.604, 7.249, 9.262]], "Ti": [[9.148, 3.858, 4.078], [6.798, 9.419, 5.345], [1.126, 8.621, 3.218], [7.398, 6.627, 0.476], [8.646, 3.45, 7.166], [6.351, 6.219, 3.934], [9.354, 7.187, 8.416], [4.693, 1.887, 1.111], [0.536, 1.512, 8.395]], "Zr": [[8.692, 10.269, 7.731], [1.758, 0.761, 1.321], [6.36, 2.379, 4.118], [3.88, 4.53, 4.964], [1.896, 6.514, 10.493], [9.321, 0.057, 3.999], [1.117, 4.734, 6.863], [6.326, 5.766, 8.173], [2.8, 3.482, 9.443], [10.019, 4.357, 10.321], [9.075, 6.666, 5.477], [8.524, 2.031, 1.373], [3.977, 7.328, 6.233], [4.671, 5.295, 1.497], [7.195, 9.75, 1.76], [4.084, 8.848, 1.144], [2.501, 9.837, 8.985], [5.728, 9.115, 8.899], [0.864, 8.689, 6.242]]}}, "structure_relaxed_by_dft": {"cubic_cell_side_angstrom": 10.602, "positions_angstrom": {"Hf": [[4.196, 1.693, 7.138], [1.271, 1.7, 5.086], [1.457, 3.741, 2.521], [4.038, 10.26, 4.152]], "Nb": [[10.17, 9.013, 0.47], [6.666, 1.97, 9.205]], "O": [[1.909, 3.632, 4.862], [8.893, 0.008, 0.868], [2.428, 1.316, 8.475], [5.304, 9.41, 2.696], [3.839, 8.435, 9.744], [8.499, 5.276, 0.703], [9.082, 1.712, 7.926], [10.418, 2.662, 1.356], [5.091, 5.411, 6.531], [2.495, 8.437, 7.388], [1.729, 1.758, 3.101], [7.623, 0.92, 2.941], [2.655, 9.771, 2.528], [7.94, 9.176, 3.606], [6.92, 9.292, 7.173], [1.06, 4.931, 0.841], [8.56, 8.138, 1.116], [3.329, 7.031, 1.426], [2.423, 8.518, 4.716], [7.772, 3.041, 5.463], [8.215, 2.829, 10.185], [0.787, 2.889, 9.559], [10.333, 6.539, 9.814], [0.674, 7.664, 1.707], [8.378, 0.038, 5.706], [7.883, 3.312, 2.806], [9.788, 4.554, 5.817], [3.525, 5.069, 10.45], [6.047, 8.768, 0.327], [0.541, 10.334, 4.903], [5.206, 7.458, 7.855], [9.457, 8.957, 9.26], [10.487, 7.853, 4.435], [0.501, 10.308, 7.628], [4.544, 6.549, 4.323], [9.345, 8.45, 6.814], [3.036, 0.766, 5.63], [0.643, 2.522, 6.851], [5.411, 3.451, 1.292], [8.119, 6.086, 7.2], [3.161, 3.487, 7.402], [4.388, 10.403, 8.139], [2.514, 5.877, 5.949], [0.15, 10.002, 2.306], [7.125, 3.794, 8.16], [10.529, 4.685, 3.312], [7.063, 7.469, 5.173], [4.787, 2.432, 9.449], [5.697, 4.426, 3.769], [5.961, 5.701, 10.262], [0.176, 6.654, 6.957], [4.908, 8.958, 5.432], [1.363, 8.521, 10.172], [6.199, 1.612, 7.442], [3.231, 4.607, 2.842], [4.578, 1.407, 2.86], [6.348, 1.098, 0.622], [9.798, 4.405, 8.282], [6.263, 6.598, 2.109], [8.128, 5.533, 4.087], [2.732, 2.54, 0.84], [0.663, 0.247, 10.252], [1.761, 5.236, 8.77], [7.255, 0.092, 9.183], [5.871, 0.435, 4.864], [4.775, 2.747, 5.427], [3.442, 0.118, 0.32], [9.954, 2.028, 4.227], [7.596, 7.235, 9.25]], "Ti": [[9.14, 3.854, 4.062], [6.785, 9.41, 5.329], [1.135, 8.583, 3.208], [7.391, 6.605, 0.471], [8.641, 3.45, 7.139], [6.337, 6.205, 3.942], [9.347, 7.166, 8.392], [4.676, 1.869, 1.105], [0.532, 1.503, 8.409]], "Zr": [[8.667, 10.259, 7.72], [1.723, 0.769, 1.318], [6.35, 2.377, 4.109], [3.863, 4.516, 4.95], [1.901, 6.511, 10.493], [9.319, 0.057, 3.987], [1.119, 4.717, 6.863], [6.315, 5.758, 8.148], [2.792, 3.485, 9.44], [10.016, 4.368, 10.302], [9.068, 6.66, 5.459], [8.517, 2.017, 1.363], [3.971, 7.316, 6.209], [4.671, 5.294, 1.505], [7.184, 9.728, 1.763], [4.074, 8.849, 1.145], [2.491, 9.835, 8.966], [5.714, 9.1, 8.889], [0.866, 8.684, 6.236]]}}, "run_times": ["melt and quench on the learned potential PET-MAD-S 1.6 (with VASP's single points, to correct its pressure), 6 runs (96 to 103 atoms): 8,400 to 9,847 s each on 4 vCPUs (AMD EPYC).", "r²SCAN+rVV10 relaxation in VASP, 6 runs (96 to 103 atoms): 528 to 1,760 s each on 16 vCPUs (AMD EPYC, Intel Xeon).", "r²SCAN response to a field in VASP, 4 runs (100 to 103 atoms): 1,987 to 2,936 s each on 16 vCPUs (AMD EPYC).", "r²SCAN+rVV10 force constants in VASP, 4 runs (100 to 103 atoms): 519 to 1,004 s each on 16 vCPUs (AMD EPYC, Intel Xeon).", "r²SCAN+rVV10 elastic constants in VASP, 6 runs (96 to 103 atoms): 1,466 to 2,176 s each on 16 vCPUs (AMD EPYC).", "HSE06 levels in VASP, 4 runs (100 to 103 atoms): 310 to 369 s each on 16 vCPUs (AMD EPYC).", "r²SCAN optical spectrum in VASP, 4 runs (100 to 103 atoms): 719 to 1,285 s each on 16 vCPUs (AMD EPYC)."]}